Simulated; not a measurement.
{"material": "ZrSi₂ on CdZnTe₂(110)", "family": "semiconductors under one contact", "design": {"semiconductor": "CdZnTe2", "face": "(110)", "contact": "ZrSi2"}, "name": "ZrSi₂ on CdZnTe₂(110)", "semiconductor": "CdZnTe2", "semiconductor_face": "(110)", "contact": "ZrSi2", "contact_structure": "C49", "contact_space_group": "Cmcm", "spin": "none, so any magnetic order is left out", "terminating_element": null, "segregated_element": null, "method": "Periodic cells of alternating semiconductor and contact, each with two interfaces and its own orientation of the contact, which takes the strain. The learned potential PET-MAD chose each cell's endings and arrangement. Our DFT code then relaxed all but the semiconductor's middle in r²SCAN (PAW, 480 eV). A barrier joins r²SCAN's Fermi level to the bulk's HSE06 band edges through the electrostatic potential in that middle, with spin–orbit coupling in the valence edge. It and the interface energy are means of the cell's two interfaces. The interface energy is against the bulk semiconductor and the strained contact, whose strain energy is the learned potential's, at the chemical potentials given, which are in the middle of any range that is left free, and against the pure element for any added atoms. That with no reservoir has each cell at the potentials that favour it least, of those that the two crystals allow with the difference between the two mixed elements held as given. A relaxation has settled once its forces are under 0.12 eV/Å and the next step promises under 0.03 eV, or once they are under 0.35 eV/Å and two steps have gained under 0.03 eV.", "check_against_measurements": {"summary": "The calculated electron barriers were compared with 84 published values, for cleanly laid metals and a few silicides on 16 semiconductors, and their difference between two semiconductors under one contact was 0.42 eV off (root mean square), or 0.38 eV without two partly finished cases. Diamond, SiC, GaN and ZnO were then set aside, as their barriers had been 0.6 to 1.2 eV off in separate checks of changing the contact, and on the other eleven it was 0.30 eV off, against 0.58 eV for predicting none, with barriers that were 0.16 eV too low on average, and nearly 0.4 eV on ZnS, ZnTe and CdTe. The difference between two contacts on one III–V crystal was worse than predicting none, and so was that between two nitrides or other such compounds on Si or Ge. On Ge, counting a later comparison, six of the seven contacts that were calculated under 0.35 eV measure 0.49 to 0.60. The ordered alloys, InAs, GaSb, AlSb, AlP, BP, BAs, BeTe, CdSe, the polar faces of CdS, compound contacts on any of these but Si and Ge, hole barriers, interface energies and the effect of changing the face are unchecked.", "properties": {"electron barrier": {"bar": "missed, with an error in a change of 0.42 eV, against a bar of 0.40 and 1.50 for predicting no change, once two partly finished cases are counted", "least_change_taken_as_resolved": "0.45 eV"}}, "failed": {"a barrier's change between two contacts on one III–V crystal": "an error in a change of 0.22 eV, against a bar of 0.40 and 0.17 for predicting no change", "a barrier's change between two nitrides or other such compounds on Si or Ge": "an error in a change of 0.36 eV, against a bar of 0.40 and 0.26 for predicting no change"}}, "notes": ["every interface is clean and at 0 K; the search lets the outer 3 to 4 Å of each crystal mix, which for a reactive metal can take up most or all of the contact, as that may be only 11 Å thick", "the search is short and can miss the lowest arrangement, and the barriers have no image lowering or band bending", "the k-mesh is shifted to leave out the zone's centre, so states at a band's very edge aren't sampled; a negative barrier means that the Fermi level lies in the band, and its size is rough", "VASP supplied the band edges' small steps from the k-mesh to the true extrema, and the spin–orbit shift", "the two mixed elements' chemical potentials differ as the energies of formation of CdTe and ZnTe do, or as nearly as the contact allows", "CdZnTe₂ is an ordered crystal, which stands for the alloy with equal parts", "a parent compound's calculated gap is 0.2 to 0.4 eV too narrow, so this crystal's is probably narrower than the real alloy's"], "caution": "Some of these results are doubtful; see the notes after them.", "electron_barrier_eV": 0.6, "hole_barrier_eV": 0.88, "hse06_band_gap_eV": 1.48, "interface_energy_J_per_m2": 0.56, "interface_energy_with_no_reservoir_J_per_m2": 1.39, "values_are": "means over the cells", "cells_without_a_result": 0, "barrier_standard_error_eV": 0.13, "barrier_standard_error_is": "from these cells' scatter", "chemical_potentials_against_the_elements_eV": {"Cd": -0.56, "Zn": -0.56, "Te": -0.56, "Zr": -0.99, "Si": -0.5}, "cells": [{"contact_face": "(010)", "contact_strains_percent": [5.6, -0.3], "area_angstrom2": 85.5, "formula": "Cd20Si60Te44Zn19Zr37", "electron_barrier_eV": 0.69, "hole_barrier_eV": 0.79, "interface_energy_J_per_m2": 0.46, "rough_electron_barriers_at_the_semiconductors_upper_and_lower_faces_from_the_field_in_its_middle_eV": [0.56, 0.81], "k_mesh": [4, 2, 1], "largest_force_eV_per_angstrom": 0.089, "relaxation_settled": true, "thickest_mixed_layer_angstrom": 0.6, "contact_atoms": 97, "contact_atoms_over_3.6_angstrom_from_the_semiconductors": 76, "structure_from_the_learned_potential": {"lattice_angstrom": [[4.468, 6.376, 0.0], [-8.936, 6.376, 0.0], [-1.234, 0.878, 51.538]], "species": ["Zr", "Zr", "Zr", "Zr", "Zr", "Zr", "Si", "Si", "Si", "Si", "Si", "Si", "Si", "Si", "Si", "Si", "Si", "Si", "Zr", "Zr", "Zr", "Zr", "Zr", "Zr", "Te", "Te", "Te", "Cd", "Cd", "Te", "Te", "Zn", "Te", "Zn", "Zn", "Te", "Cd", "Te", "Te", "Cd", "Te", "Cd", "Zn", "Te", "Zn", "Te", "Zn", "Te", "Te", "Cd", "Te", "Cd", "Te", "Cd", "Zn", "Te", "Zn", "Te", "Zn", "Te", "Te", "Cd", "Te", "Cd", "Te", "Cd", "Zn", "Te", "Zn", "Te", "Zn", "Te", "Te", "Cd", "Te", "Cd", "Te", "Cd", "Zn", "Te", "Zn", "Te", "Zn", "Te", "Te", "Cd", "Te", "Cd", "Te", "Cd", "Zn", "Zn", "Te", "Te", "Zn", "Te", "Cd", "Te", "Te", "Cd", "Cd", "Te", "Te", "Te", "Te", "Zr", "Zn", "Te", "Zr", "Zr", "Zr", "Zr", "Zr", "Zr", "Si", "Si", "Si", "Si", "Si", "Si", "Si", "Si", "Si", "Si", "Si", "Si", "Zr", "Zr", "Zr", "Zr", "Zr", "Zr", "Si", "Si", "Si", "Si", "Si", "Si", "Si", "Si", "Si", "Si", "Si", "Si", "Zr", "Zr", "Zr", "Zr", "Zr", "Zr", "Si", "Si", "Si", "Si", "Si", "Si", "Si", "Si", "Si", "Si", "Si", "Si", "Zr", "Zr", "Zr", "Zr", "Zr", "Zr", "Si", "Si", "Si", "Si", "Si", "Si", "Si", "Si", "Si", "Si", "Si", "Si"], "cartesian_positions_angstrom": [[-2.117, 10.212, -19.933], [-4.391, 6.964, -19.926], [3.819, 5.97, -19.921], [1.541, 2.722, -19.919], [0.85, 8.108, -19.919], [-1.439, 4.843, -19.914], [-1.758, 7.527, -19.416], [-4.775, 9.678, -19.244], [1.218, 5.407, -19.211], [-6.981, 6.452, -19.032], [-1.056, 2.217, -18.985], [-4.012, 4.34, -18.884], [-3.212, 8.568, -17.888], [-0.317, 6.524, -17.828], [2.678, 4.32, -17.625], [0.469, 1.149, -17.447], [-2.498, 3.238, -17.33], [-5.52, 5.42, -17.34], [-5.801, 8.113, -17.061], [-3.702, 11.162, -16.967], [0.108, 3.888, -16.952], [2.277, 6.883, -16.86], [-2.802, 6.006, -16.812], [-0.691, 9.068, -16.791], [-3.356, 8.623, -15.268], [-0.119, 6.29, -15.021], [3.703, 5.487, -14.555], [-1.432, 2.923, -14.521], [1.688, 3.18, -14.534], [-3.986, 4.519, -14.483], [-6.621, 7.752, -12.408], [-4.374, 6.182, -12.307], [-2.313, 7.855, -12.205], [-0.006, 6.634, -12.192], [-0.016, 0.123, -12.167], [-2.19, 1.633, -12.106], [-6.66, 9.498, -10.151], [0.085, 4.939, -10.124], [-4.474, 11.284, -10.052], [-2.277, 9.527, -9.973], [-4.536, 4.893, -9.996], [-2.214, 3.346, -9.891], [-4.498, 6.391, -7.795], [-2.231, 7.794, -7.779], [-8.934, 6.369, -7.815], [-6.719, 7.861, -7.846], [0.03, 6.356, -7.833], [2.246, 7.842, -7.799], [-4.468, 4.912, -5.585], [-2.234, 9.564, -5.585], [-4.468, 11.288, -5.585], [2.234, 3.188, -5.585], [0.0, 4.912, -5.585], [-2.234, 3.188, -5.585], [-4.468, 6.376, -3.351], [-2.234, 7.841, -3.351], [-8.936, 6.376, -3.351], [-6.702, 7.841, -3.351], [0.0, 6.376, -3.351], [2.234, 7.841, -3.351], [-4.468, 4.912, -1.117], [-2.234, 9.564, -1.117], [-4.468, 11.288, -1.117], [2.234, 3.188, -1.117], [0.0, 4.912, -1.117], [-2.234, 3.188, -1.117], [-4.468, 6.376, 1.117], [-2.234, 7.841, 1.117], [-8.936, 6.376, 1.117], [-6.702, 7.841, 1.117], [0.0, 6.376, 1.117], [2.234, 7.841, 1.117], [-4.468, 4.912, 3.351], [-2.234, 9.564, 3.351], [-4.468, 11.288, 3.351], [2.234, 3.188, 3.351], [0.0, 4.912, 3.351], [-2.234, 3.188, 3.351], [-4.468, 6.376, 5.585], [-2.234, 7.841, 5.585], [-8.936, 6.376, 5.585], [-6.702, 7.841, 5.585], [0.0, 6.376, 5.585], [2.234, 7.841, 5.585], [-4.462, 4.87, 7.761], [-2.248, 9.561, 7.804], [-4.454, 11.308, 7.859], [2.262, 3.179, 7.825], [0.008, 4.895, 7.793], [-2.213, 3.16, 7.826], [-0.029, 6.434, 9.938], [-4.492, 6.313, 9.958], [2.262, 7.78, 10.058], [-2.285, 7.819, 10.037], [-8.871, 6.357, 10.12], [-6.663, 7.868, 10.106], [-2.276, 3.24, 12.149], [-0.016, 4.93, 12.136], [-4.473, 4.91, 12.162], [-6.571, 9.726, 12.211], [-2.206, 9.57, 12.207], [-4.357, 11.418, 12.462], [1.807, 8.03, 14.635], [-2.093, 7.631, 14.658], [1.53, 2.381, 14.777], [0.053, 5.856, 14.896], [-8.902, 6.39, 14.938], [-5.355, 5.228, 15.405], [-0.388, 8.903, 16.9], [-2.683, 5.767, 17.021], [-5.712, 7.829, 17.123], [2.601, 6.798, 17.165], [-3.373, 11.138, 17.197], [0.359, 3.581, 17.208], [-0.023, 6.226, 17.592], [-3.063, 8.444, 17.591], [-5.982, 10.524, 17.697], [-2.281, 3.116, 17.721], [-8.241, 7.331, 17.812], [-5.254, 5.204, 17.998], [-1.528, 7.356, 19.105], [1.449, 5.222, 19.263], [-4.506, 9.46, 19.262], [-0.811, 2.038, 19.34], [-3.726, 4.122, 19.361], [-6.759, 6.305, 19.404], [1.042, 7.854, 20.057], [-1.15, 4.728, 20.066], [-1.895, 9.98, 20.081], [-4.114, 6.822, 20.086], [-7.111, 8.955, 20.113], [-4.89, 12.116, 20.114], [-8.231, 7.35, 22.204], [-5.998, 10.534, 22.211], [-2.274, 3.094, 22.176], [-0.039, 6.289, 22.199], [-5.247, 5.221, 22.203], [-3.013, 8.408, 22.2], [-3.383, 11.064, 22.219], [-5.616, 7.881, 22.22], [2.558, 6.821, 22.211], [0.328, 3.642, 22.213], [-0.407, 8.936, 22.21], [-2.636, 5.757, 22.211], [-6.739, 6.284, 24.326], [-4.504, 9.472, 24.334], [-0.789, 2.037, 24.32], [1.448, 5.226, 24.333], [-3.759, 4.157, 24.32], [-1.526, 7.348, 24.335], [-4.881, 12.132, 25.069], [-7.115, 8.944, 25.068], [1.077, 7.88, 25.07], [-1.156, 4.693, 25.068], [-1.899, 10.004, 25.069], [-4.132, 6.816, 25.067], [-3.389, 11.068, 26.631], [-5.622, 7.88, 26.629], [2.568, 6.818, 26.634], [0.334, 3.629, 26.633], [-0.409, 8.942, 26.633], [-2.642, 5.754, 26.632], [-5.997, 10.537, 27.382], [-8.229, 7.349, 27.368], [-0.038, 6.284, 27.384], [-2.271, 3.098, 27.367], [-3.014, 8.409, 27.382], [-5.248, 5.223, 27.356], [-4.873, 12.138, 29.486], [-7.115, 8.939, 29.492], [1.087, 7.886, 29.488], [-1.156, 4.686, 29.495], [-1.888, 10.011, 29.474], [-4.13, 6.807, 29.481], [-4.506, 9.482, 29.498], [-6.733, 6.287, 29.494], [1.455, 5.227, 29.517], [-0.781, 2.035, 29.5], [-1.519, 7.349, 29.513], [-3.756, 4.165, 29.495]]}, "structure_relaxed_in_r2scan": {"lattice_angstrom": [[4.468, 6.376, 0.0], [-8.936, 6.376, 0.0], [-1.235, 0.887, 51.622]], "species": ["Zr", "Zr", "Zr", "Zr", "Zr", "Zr", "Si", "Si", "Si", "Si", "Si", "Si", "Si", "Si", "Si", "Si", "Si", "Si", "Zr", "Zr", "Zr", "Zr", "Zr", "Zr", "Te", "Te", "Te", "Cd", "Cd", "Te", "Te", "Zn", "Te", "Zn", "Zn", "Te", "Cd", "Te", "Te", "Cd", "Te", "Cd", "Zn", "Te", "Zn", "Te", "Zn", "Te", "Te", "Cd", "Te", "Cd", "Te", "Cd", "Zn", "Te", "Zn", "Te", "Zn", "Te", "Te", "Cd", "Te", "Cd", "Te", "Cd", "Zn", "Te", "Zn", "Te", "Zn", "Te", "Te", "Cd", "Te", "Cd", "Te", "Cd", "Zn", "Te", "Zn", "Te", "Zn", "Te", "Te", "Cd", "Te", "Cd", "Te", "Cd", "Zn", "Zn", "Te", "Te", "Zn", "Te", "Cd", "Te", "Te", "Cd", "Cd", "Te", "Te", "Te", "Te", "Zr", "Zn", "Te", "Zr", "Zr", "Zr", "Zr", "Zr", "Zr", "Si", "Si", "Si", "Si", "Si", "Si", "Si", "Si", "Si", "Si", "Si", "Si", "Zr", "Zr", "Zr", "Zr", "Zr", "Zr", "Si", "Si", "Si", "Si", "Si", "Si", "Si", "Si", "Si", "Si", "Si", "Si", "Zr", "Zr", "Zr", "Zr", "Zr", "Zr", "Si", "Si", "Si", "Si", "Si", "Si", "Si", "Si", "Si", "Si", "Si", "Si", "Zr", "Zr", "Zr", "Zr", "Zr", "Zr", "Si", "Si", "Si", "Si", "Si", "Si", "Si", "Si", "Si", "Si", "Si", "Si"], "cartesian_positions_angstrom": [[-2.146, 10.189, -19.999], [-4.4, 6.975, -19.989], [3.786, 5.948, -19.957], [1.534, 2.732, -19.95], [0.822, 8.09, -19.96], [-1.442, 4.85, -19.961], [-1.774, 7.521, -19.476], [-4.786, 9.668, -19.257], [1.201, 5.394, -19.214], [-7.007, 6.444, -19.072], [-1.081, 2.208, -18.998], [-4.021, 4.329, -18.962], [-3.215, 8.554, -17.914], [-0.339, 6.514, -17.811], [2.661, 4.308, -17.617], [0.451, 1.159, -17.381], [-2.536, 3.239, -17.325], [-5.523, 5.408, -17.395], [-5.836, 8.078, -17.101], [-3.688, 11.184, -17.003], [0.082, 3.859, -16.977], [2.272, 6.905, -16.868], [-2.818, 6.002, -16.854], [-0.722, 9.052, -16.815], [-3.442, 8.641, -15.269], [-0.083, 6.167, -14.974], [3.767, 5.533, -14.578], [-1.512, 2.831, -14.564], [1.775, 3.22, -14.578], [-4.039, 4.523, -14.503], [-6.597, 7.774, -12.411], [-4.335, 6.203, -12.31], [-2.259, 7.851, -12.24], [0.036, 6.627, -12.139], [0.027, 0.124, -12.165], [-2.154, 1.625, -12.075], [-6.638, 9.486, -10.153], [0.107, 4.924, -10.078], [-4.449, 11.272, -10.048], [-2.264, 9.502, -9.997], [-4.53, 4.897, -9.998], [-2.212, 3.361, -9.888], [-4.487, 6.393, -7.803], [-2.219, 7.796, -7.774], [-8.922, 6.367, -7.825], [-6.707, 7.861, -7.835], [0.046, 6.37, -7.826], [2.263, 7.85, -7.794], [-4.468, 4.912, -5.585], [-2.234, 9.564, -5.585], [-4.468, 11.288, -5.585], [2.234, 3.188, -5.585], [0.0, 4.912, -5.585], [-2.234, 3.188, -5.585], [-4.468, 6.376, -3.351], [-2.234, 7.841, -3.351], [-8.936, 6.376, -3.351], [-6.702, 7.841, -3.351], [0.0, 6.376, -3.351], [2.234, 7.841, -3.351], [-4.468, 4.912, -1.117], [-2.234, 9.564, -1.117], [-4.468, 11.288, -1.117], [2.234, 3.188, -1.117], [0.0, 4.912, -1.117], [-2.234, 3.188, -1.117], [-4.468, 6.376, 1.117], [-2.234, 7.841, 1.117], [-8.936, 6.376, 1.117], [-6.702, 7.841, 1.117], [0.0, 6.376, 1.117], [2.234, 7.841, 1.117], [-4.468, 4.912, 3.351], [-2.234, 9.564, 3.351], [-4.468, 11.288, 3.351], [2.234, 3.188, 3.351], [0.0, 4.912, 3.351], [-2.234, 3.188, 3.351], [-4.468, 6.376, 5.585], [-2.234, 7.841, 5.585], [-8.936, 6.376, 5.585], [-6.702, 7.841, 5.585], [0.0, 6.376, 5.585], [2.234, 7.841, 5.585], [-4.454, 4.865, 7.749], [-2.244, 9.558, 7.809], [-4.446, 11.302, 7.845], [2.272, 3.17, 7.838], [0.018, 4.885, 7.782], [-2.207, 3.161, 7.826], [-0.02, 6.422, 9.938], [-4.468, 6.287, 9.96], [2.289, 7.739, 10.01], [-2.264, 7.815, 10.027], [-8.837, 6.316, 10.135], [-6.636, 7.852, 10.102], [-2.26, 3.196, 12.102], [0.004, 4.885, 12.107], [-4.412, 4.905, 12.17], [-6.534, 9.712, 12.217], [-2.158, 9.585, 12.192], [-4.317, 11.392, 12.468], [2.137, 7.724, 14.41], [-2.002, 7.672, 14.631], [1.641, 2.363, 14.781], [0.102, 5.873, 14.853], [-8.794, 6.431, 14.972], [-5.326, 5.233, 15.422], [-0.458, 8.931, 16.994], [-2.703, 5.778, 17.07], [-5.688, 7.856, 17.168], [2.543, 6.819, 17.146], [-3.375, 11.104, 17.214], [0.326, 3.621, 17.161], [-0.04, 6.242, 17.57], [-3.088, 8.455, 17.604], [-5.998, 10.552, 17.621], [-2.311, 3.144, 17.69], [-8.272, 7.344, 17.715], [-5.272, 5.219, 18.038], [-1.55, 7.367, 19.155], [1.422, 5.236, 19.236], [-4.531, 9.476, 19.278], [-0.825, 2.052, 19.299], [-3.747, 4.132, 19.396], [-6.8, 6.33, 19.396], [1.027, 7.869, 20.087], [-1.173, 4.729, 20.082], [-1.918, 10.008, 20.128], [-4.143, 6.816, 20.125], [-7.151, 8.96, 20.112], [-4.912, 12.143, 20.101], [-8.252, 7.358, 22.216], [-6.017, 10.541, 22.208], [-2.301, 3.11, 22.195], [-0.058, 6.302, 22.201], [-5.259, 5.225, 22.217], [-3.037, 8.411, 22.212], [-3.423, 11.08, 22.227], [-5.643, 7.895, 22.228], [2.548, 6.82, 22.217], [0.307, 3.64, 22.218], [-0.426, 8.941, 22.224], [-2.653, 5.76, 22.221], [-6.758, 6.294, 24.35], [-4.528, 9.484, 24.357], [-0.808, 2.044, 24.342], [1.432, 5.229, 24.35], [-3.775, 4.165, 24.355], [-1.542, 7.351, 24.358], [-4.896, 12.14, 25.09], [-7.132, 8.947, 25.09], [1.064, 7.884, 25.089], [-1.172, 4.696, 25.092], [-1.916, 10.011, 25.089], [-4.149, 6.822, 25.091], [-3.407, 11.072, 26.658], [-5.639, 7.887, 26.66], [2.55, 6.819, 26.661], [0.319, 3.636, 26.662], [-0.426, 8.945, 26.658], [-2.657, 5.76, 26.662], [-6.013, 10.544, 27.41], [-8.248, 7.355, 27.401], [-0.052, 6.293, 27.415], [-2.286, 3.098, 27.405], [-3.03, 8.414, 27.401], [-5.263, 5.226, 27.385], [-4.896, 12.15, 29.53], [-7.137, 8.952, 29.538], [1.076, 7.885, 29.54], [-1.167, 4.681, 29.544], [-1.904, 10.026, 29.516], [-4.156, 6.81, 29.522], [-4.515, 9.472, 29.54], [-6.744, 6.279, 29.542], [1.44, 5.225, 29.553], [-0.806, 2.029, 29.556], [-1.543, 7.349, 29.553], [-3.775, 4.162, 29.55]]}}, {"contact_face": "(110)", "contact_strains_percent": [1.8, -0.3], "area_angstrom2": 85.5, "formula": "Cd16Si38Te38Zn18Zr24", "electron_barrier_eV": 0.24, "hole_barrier_eV": 1.24, "interface_energy_J_per_m2": 0.72, "rough_electron_barriers_at_the_semiconductors_upper_and_lower_faces_from_the_field_in_its_middle_eV": [0.15, 0.32], "k_mesh": [4, 2, 1], "largest_force_eV_per_angstrom": 0.068, "relaxation_settled": true, "thickest_mixed_layer_angstrom": 0.0, "contact_atoms": 62, "contact_atoms_over_3.6_angstrom_from_the_semiconductors": 39, "structure_from_the_learned_potential": {"lattice_angstrom": [[4.468, 6.376, 0.0], [-8.936, 6.376, 0.0], [4.88, -2.525, 39.112]], "species": ["Si", "Si", "Si", "Si", "Si", "Si", "Si", "Si", "Si", "Zr", "Zr", "Zr", "Zr", "Zr", "Zr", "Si", "Si", "Zn", "Te", "Te", "Te", "Te", "Zn", "Zn", "Te", "Cd", "Te", "Te", "Te", "Cd", "Cd", "Zn", "Te", "Zn", "Te", "Zn", "Te", "Te", "Cd", "Te", "Cd", "Te", "Cd", "Zn", "Te", "Zn", "Te", "Zn", "Te", "Te", "Cd", "Te", "Cd", "Te", "Cd", "Zn", "Te", "Zn", "Te", "Zn", "Te", "Te", "Cd", "Te", "Cd", "Te", "Cd", "Zn", "Te", "Zn", "Te", "Zn", "Te", "Te", "Cd", "Te", "Cd", "Te", "Cd", "Zn", "Zn", "Te", "Cd", "Te", "Te", "Te", "Te", "Te", "Zn", "Zr", "Zr", "Zr", "Zr", "Zr", "Zr", "Si", "Si", "Si", "Si", "Si", "Si", "Si", "Si", "Si", "Si", "Si", "Si", "Zr", "Zr", "Zr", "Zr", "Zr", "Zr", "Si", "Si", "Si", "Si", "Si", "Si", "Si", "Si", "Si", "Si", "Si", "Si", "Zr", "Zr", "Zr", "Zr", "Zr", "Zr", "Si", "Si", "Si"], "cartesian_positions_angstrom": [[-1.513, 6.441, -17.294], [-4.446, 8.626, -17.28], [1.495, 4.322, -17.251], [-3.844, 6.33, -16.899], [-6.797, 8.444, -16.865], [-0.878, 4.126, -16.788], [-6.915, 4.977, -16.225], [3.386, 7.134, -16.209], [-4.001, 2.889, -16.2], [0.67, 6.382, -15.783], [-2.236, 8.578, -15.714], [-5.201, 10.672, -15.639], [-5.518, 7.117, -14.937], [-2.558, 5.064, -14.923], [0.534, 2.793, -14.819], [-8.21, 6.418, -14.788], [-5.23, 4.321, -14.607], [-2.464, 1.934, -14.496], [-1.036, 7.096, -13.519], [1.833, 5.028, -13.483], [-3.923, 9.066, -13.42], [-1.54, 3.39, -12.738], [-4.511, 11.686, -12.705], [-4.835, 5.629, -12.56], [-7.183, 7.634, -12.433], [2.062, 3.117, -10.138], [-4.475, 4.939, -10.062], [-4.601, 11.227, -10.067], [0.135, 5.152, -10.031], [-2.036, 3.481, -9.803], [-2.3, 9.774, -9.687], [-4.52, 6.42, -7.781], [-2.22, 7.778, -7.807], [-8.954, 6.387, -7.811], [-6.74, 7.838, -7.85], [0.083, 6.341, -7.771], [2.257, 7.891, -7.845], [-4.468, 4.912, -5.585], [-2.234, 9.564, -5.585], [-4.468, 11.288, -5.585], [2.234, 3.188, -5.585], [0.0, 4.912, -5.585], [-2.234, 3.188, -5.585], [-4.468, 6.376, -3.351], [-2.234, 7.841, -3.351], [-8.936, 6.376, -3.351], [-6.702, 7.841, -3.351], [0.0, 6.376, -3.351], [2.234, 7.841, -3.351], [-4.468, 4.912, -1.117], [-2.234, 9.564, -1.117], [-4.468, 11.288, -1.117], [2.234, 3.188, -1.117], [0.0, 4.912, -1.117], [-2.234, 3.188, -1.117], [-4.468, 6.376, 1.117], [-2.234, 7.841, 1.117], [-8.936, 6.376, 1.117], [-6.702, 7.841, 1.117], [0.0, 6.376, 1.117], [2.234, 7.841, 1.117], [-4.468, 4.912, 3.351], [-2.234, 9.564, 3.351], [-4.468, 11.288, 3.351], [2.234, 3.188, 3.351], [0.0, 4.912, 3.351], [-2.234, 3.188, 3.351], [-4.468, 6.376, 5.585], [-2.234, 7.841, 5.585], [-8.936, 6.376, 5.585], [-6.702, 7.841, 5.585], [0.0, 6.376, 5.585], [2.234, 7.841, 5.585], [-4.436, 4.72, 7.649], [-2.24, 9.381, 7.968], [-4.336, 11.296, 7.8], [2.288, 3.326, 7.701], [-0.137, 4.756, 7.631], [-2.25, 2.874, 8.03], [-4.149, 6.178, 9.749], [0.267, 0.094, 9.928], [2.424, 7.578, 10.356], [-0.012, 5.285, 10.323], [-2.655, 8.059, 10.611], [1.716, 2.412, 10.366], [-6.319, 5.689, 11.289], [-3.348, 4.052, 11.376], [-5.11, 10.958, 12.003], [0.816, 6.649, 12.396], [-4.982, 8.129, 12.595], [-1.884, 6.04, 12.767], [1.138, 3.85, 12.833], [-8.089, 6.614, 13.562], [-2.14, 2.428, 13.48], [-5.158, 4.49, 13.611], [-0.36, 8.129, 14.047], [2.57, 6.05, 14.08], [-3.335, 10.176, 14.116], [-3.583, 6.826, 14.589], [-6.516, 8.887, 14.671], [-0.586, 4.672, 14.672], [0.056, 2.366, 15.029], [-5.913, 6.608, 15.067], [-2.922, 4.513, 15.065], [-4.577, 11.63, 15.756], [1.325, 7.45, 15.764], [-1.625, 9.502, 15.823], [-4.345, 8.837, 16.307], [1.63, 4.605, 16.278], [-1.38, 6.728, 16.29], [-7.621, 7.363, 17.044], [-1.649, 3.118, 17.05], [-4.638, 5.236, 17.058], [-2.867, 10.943, 17.583], [3.085, 6.711, 17.57], [0.116, 8.826, 17.584], [-6.034, 9.622, 18.271], [-0.072, 5.379, 18.258], [-3.058, 7.487, 18.279], [-5.414, 7.322, 18.643], [0.55, 3.082, 18.637], [-2.43, 5.201, 18.64], [-8.575, 5.99, 19.327], [-2.61, 1.749, 19.345], [-5.595, 3.868, 19.357], [-3.834, 9.558, 19.862], [2.124, 5.332, 19.843], [-0.854, 7.448, 19.859], [-7.102, 8.083, 20.612], [-1.152, 3.843, 20.606], [-4.134, 5.956, 20.627], [-6.855, 5.279, 21.076], [-0.858, 1.028, 21.097], [-3.869, 3.168, 21.121]]}, "structure_relaxed_in_r2scan": {"lattice_angstrom": [[4.468, 6.376, 0.0], [-8.936, 6.376, 0.0], [4.876, -2.522, 39.123]], "species": ["Si", "Si", "Si", "Si", "Si", "Si", "Si", "Si", "Si", "Zr", "Zr", "Zr", "Zr", "Zr", "Zr", "Si", "Si", "Zn", "Te", "Te", "Te", "Te", "Zn", "Zn", "Te", "Cd", "Te", "Te", "Te", "Cd", "Cd", "Zn", "Te", "Zn", "Te", "Zn", "Te", "Te", "Cd", "Te", "Cd", "Te", "Cd", "Zn", "Te", "Zn", "Te", "Zn", "Te", "Te", "Cd", "Te", "Cd", "Te", "Cd", "Zn", "Te", "Zn", "Te", "Zn", "Te", "Te", "Cd", "Te", "Cd", "Te", "Cd", "Zn", "Te", "Zn", "Te", "Zn", "Te", "Te", "Cd", "Te", "Cd", "Te", "Cd", "Zn", "Zn", "Te", "Cd", "Te", "Te", "Te", "Te", "Te", "Zn", "Zr", "Zr", "Zr", "Zr", "Zr", "Zr", "Si", "Si", "Si", "Si", "Si", "Si", "Si", "Si", "Si", "Si", "Si", "Si", "Zr", "Zr", "Zr", "Zr", "Zr", "Zr", "Si", "Si", "Si", "Si", "Si", "Si", "Si", "Si", "Si", "Si", "Si", "Si", "Zr", "Zr", "Zr", "Zr", "Zr", "Zr", "Si", "Si", "Si"], "cartesian_positions_angstrom": [[-1.502, 6.432, -17.273], [-4.432, 8.619, -17.276], [1.476, 4.319, -17.252], [-3.835, 6.332, -16.887], [-6.777, 8.461, -16.891], [-0.876, 4.123, -16.785], [-6.926, 4.961, -16.234], [3.381, 7.089, -16.225], [-3.999, 2.873, -16.203], [0.687, 6.383, -15.773], [-2.225, 8.601, -15.699], [-5.189, 10.676, -15.665], [-5.545, 7.116, -14.968], [-2.548, 5.037, -14.922], [0.533, 2.784, -14.848], [-8.201, 6.414, -14.807], [-5.218, 4.328, -14.605], [-2.454, 1.933, -14.492], [-1.043, 7.112, -13.504], [1.854, 5.018, -13.473], [-3.938, 9.032, -13.384], [-1.526, 3.344, -12.715], [-4.496, 11.681, -12.749], [-4.902, 5.718, -12.574], [-7.189, 7.625, -12.376], [2.062, 3.123, -10.163], [-4.48, 4.947, -10.089], [-4.601, 11.225, -10.057], [0.125, 5.161, -10.019], [-2.052, 3.494, -9.811], [-2.295, 9.776, -9.708], [-4.532, 6.42, -7.806], [-2.227, 7.784, -7.801], [-8.947, 6.375, -7.838], [-6.741, 7.848, -7.833], [0.086, 6.352, -7.773], [2.266, 7.897, -7.842], [-4.468, 4.912, -5.585], [-2.234, 9.564, -5.585], [-4.468, 11.288, -5.585], [2.234, 3.188, -5.585], [0.0, 4.912, -5.585], [-2.234, 3.188, -5.585], [-4.468, 6.376, -3.351], [-2.234, 7.841, -3.351], [-8.936, 6.376, -3.351], [-6.702, 7.841, -3.351], [0.0, 6.376, -3.351], [2.234, 7.841, -3.351], [-4.468, 4.912, -1.117], [-2.234, 9.564, -1.117], [-4.468, 11.288, -1.117], [2.234, 3.188, -1.117], [0.0, 4.912, -1.117], [-2.234, 3.188, -1.117], [-4.468, 6.376, 1.117], [-2.234, 7.841, 1.117], [-8.936, 6.376, 1.117], [-6.702, 7.841, 1.117], [0.0, 6.376, 1.117], [2.234, 7.841, 1.117], [-4.468, 4.912, 3.351], [-2.234, 9.564, 3.351], [-4.468, 11.288, 3.351], [2.234, 3.188, 3.351], [0.0, 4.912, 3.351], [-2.234, 3.188, 3.351], [-4.468, 6.376, 5.585], [-2.234, 7.841, 5.585], [-8.936, 6.376, 5.585], [-6.702, 7.841, 5.585], [0.0, 6.376, 5.585], [2.234, 7.841, 5.585], [-4.447, 4.735, 7.65], [-2.238, 9.381, 7.991], [-4.33, 11.294, 7.774], [2.282, 3.339, 7.731], [-0.147, 4.759, 7.612], [-2.269, 2.891, 8.039], [-4.15, 6.153, 9.792], [0.277, 0.107, 9.922], [2.396, 7.541, 10.302], [-0.008, 5.314, 10.331], [-2.638, 8.04, 10.558], [1.663, 2.435, 10.384], [-6.312, 5.699, 11.311], [-3.348, 4.03, 11.373], [-5.098, 10.96, 11.961], [0.806, 6.658, 12.423], [-4.954, 8.142, 12.646], [-1.878, 6.012, 12.772], [1.174, 3.887, 12.857], [-8.111, 6.629, 13.568], [-2.153, 2.418, 13.504], [-5.135, 4.468, 13.616], [-0.414, 8.136, 14.049], [2.565, 6.047, 14.094], [-3.299, 10.138, 14.078], [-3.57, 6.823, 14.612], [-6.527, 8.869, 14.693], [-0.563, 4.688, 14.656], [0.053, 2.38, 15.018], [-5.895, 6.604, 15.046], [-2.898, 4.544, 15.061], [-4.566, 11.618, 15.731], [1.318, 7.44, 15.764], [-1.633, 9.509, 15.817], [-4.355, 8.845, 16.307], [1.62, 4.598, 16.287], [-1.364, 6.734, 16.302], [-7.616, 7.357, 17.027], [-1.652, 3.112, 17.038], [-4.64, 5.231, 17.054], [-2.875, 10.941, 17.577], [3.083, 6.7, 17.56], [0.112, 8.819, 17.594], [-6.042, 9.609, 18.278], [-0.083, 5.361, 18.274], [-3.066, 7.471, 18.28], [-5.409, 7.329, 18.644], [0.55, 3.079, 18.635], [-2.425, 5.204, 18.643], [-8.566, 5.999, 19.33], [-2.598, 1.751, 19.341], [-5.589, 3.878, 19.353], [-3.829, 9.575, 19.876], [2.129, 5.329, 19.86], [-0.854, 7.462, 19.868], [-7.102, 8.089, 20.627], [-1.145, 3.842, 20.626], [-4.131, 5.956, 20.635], [-6.858, 5.29, 21.106], [-0.866, 1.031, 21.109], [-3.865, 3.164, 21.116]]}}, {"contact_face": "(010)", "contact_strains_percent": [6.2, -0.8], "area_angstrom2": 85.5, "formula": "Cd20Si59Te43Zn19Zr37", "electron_barrier_eV": 0.63, "hole_barrier_eV": 0.84, "interface_energy_J_per_m2": 0.49, "k_mesh": [4, 2, 1], "largest_force_eV_per_angstrom": 0.072, "relaxation_settled": true, "thickest_mixed_layer_angstrom": 0.5, "contact_atoms": 96, "contact_atoms_over_3.6_angstrom_from_the_semiconductors": 76, "structure_from_the_learned_potential": {"lattice_angstrom": [[4.468, 6.376, 0.0], [-8.936, 6.376, 0.0], [-1.956, 4.245, 51.393]], "species": ["Zr", "Zr", "Zr", "Zr", "Zr", "Zr", "Si", "Si", "Si", "Si", "Si", "Si", "Si", "Si", "Si", "Si", "Si", "Zr", "Zr", "Zr", "Zr", "Zr", "Zr", "Te", "Te", "Cd", "Cd", "Te", "Te", "Zn", "Zn", "Te", "Te", "Zn", "Cd", "Te", "Te", "Cd", "Cd", "Te", "Zn", "Te", "Zn", "Te", "Zn", "Te", "Te", "Cd", "Te", "Cd", "Te", "Cd", "Zn", "Te", "Zn", "Te", "Zn", "Te", "Te", "Cd", "Te", "Cd", "Te", "Cd", "Zn", "Te", "Zn", "Te", "Zn", "Te", "Te", "Cd", "Te", "Cd", "Te", "Cd", "Zn", "Te", "Zn", "Te", "Zn", "Te", "Te", "Cd", "Te", "Cd", "Te", "Cd", "Zn", "Zn", "Te", "Te", "Te", "Zn", "Cd", "Cd", "Te", "Te", "Cd", "Te", "Te", "Te", "Te", "Zr", "Zn", "Te", "Zr", "Zr", "Zr", "Zr", "Zr", "Zr", "Si", "Si", "Si", "Si", "Si", "Si", "Si", "Si", "Si", "Si", "Si", "Si", "Zr", "Zr", "Zr", "Zr", "Zr", "Zr", "Si", "Si", "Si", "Si", "Si", "Si", "Si", "Si", "Si", "Si", "Si", "Si", "Zr", "Zr", "Zr", "Zr", "Zr", "Zr", "Si", "Si", "Si", "Si", "Si", "Si", "Si", "Si", "Si", "Si", "Si", "Si", "Zr", "Zr", "Zr", "Zr", "Zr", "Zr", "Si", "Si", "Si", "Si", "Si", "Si", "Si", "Si", "Si", "Si", "Si", "Si"], "cartesian_positions_angstrom": [[-6.616, 5.937, -19.709], [-3.604, 3.79, -19.712], [-1.391, 7.012, -19.657], [-4.364, 9.141, -19.651], [-0.697, 1.706, -19.647], [1.592, 4.895, -19.633], [-1.771, 9.619, -18.899], [-3.965, 6.497, -18.899], [-6.979, 8.583, -18.857], [-4.728, 11.798, -18.766], [-1.043, 4.397, -18.753], [1.14, 7.509, -18.646], [-5.099, 4.868, -17.615], [-5.863, 10.167, -17.322], [-2.169, 2.763, -17.305], [-8.072, 7.024, -17.292], [-2.823, 8.066, -17.258], [0.439, 3.309, -16.763], [-5.462, 7.422, -16.737], [-2.56, 5.4, -16.678], [2.724, 6.454, -16.622], [-3.138, 10.798, -16.625], [-0.278, 8.734, -16.605], [0.063, 5.94, -15.171], [-4.862, 5.117, -14.68], [-0.912, 2.322, -14.422], [-6.83, 9.29, -14.384], [-4.832, 11.417, -14.291], [-2.325, 7.987, -12.65], [-0.124, 6.594, -12.37], [-4.374, 6.376, -12.202], [2.219, 7.906, -12.128], [-6.687, 7.746, -12.063], [-4.498, 12.749, -11.995], [-2.217, 9.412, -10.222], [0.003, 5.011, -10.168], [-4.504, 4.878, -10.033], [2.193, 3.25, -9.962], [-2.203, 3.299, -9.926], [-4.429, 11.194, -9.911], [-4.472, 6.373, -7.815], [-2.241, 7.845, -7.859], [-8.926, 6.379, -7.772], [-6.714, 7.837, -7.79], [-0.014, 6.382, -7.835], [2.243, 7.832, -7.806], [-4.468, 4.912, -5.585], [-2.234, 9.564, -5.585], [-4.468, 11.288, -5.585], [2.234, 3.188, -5.585], [0.0, 4.912, -5.585], [-2.234, 3.188, -5.585], [-4.468, 6.376, -3.351], [-2.234, 7.841, -3.351], [-8.936, 6.376, -3.351], [-6.702, 7.841, -3.351], [0.0, 6.376, -3.351], [2.234, 7.841, -3.351], [-4.468, 4.912, -1.117], [-2.234, 9.564, -1.117], [-4.468, 11.288, -1.117], [2.234, 3.188, -1.117], [0.0, 4.912, -1.117], [-2.234, 3.188, -1.117], [-4.468, 6.376, 1.117], [-2.234, 7.841, 1.117], [-8.936, 6.376, 1.117], [-6.702, 7.841, 1.117], [0.0, 6.376, 1.117], [2.234, 7.841, 1.117], [-4.468, 4.912, 3.351], [-2.234, 9.564, 3.351], [-4.468, 11.288, 3.351], [2.234, 3.188, 3.351], [0.0, 4.912, 3.351], [-2.234, 3.188, 3.351], [-4.468, 6.376, 5.585], [-2.234, 7.841, 5.585], [-8.936, 6.376, 5.585], [-6.702, 7.841, 5.585], [0.0, 6.376, 5.585], [2.234, 7.841, 5.585], [-4.46, 4.865, 7.76], [-2.258, 9.569, 7.806], [-4.474, 11.303, 7.852], [2.24, 3.188, 7.807], [0.006, 4.924, 7.811], [-2.2, 3.166, 7.829], [-0.021, 6.489, 9.956], [-4.483, 6.309, 9.966], [-6.7, 7.803, 10.026], [-2.292, 7.836, 10.035], [2.282, 7.823, 10.088], [-4.441, 12.669, 10.162], [2.339, 3.428, 11.922], [-2.252, 3.352, 12.133], [0.017, 5.038, 12.175], [-4.511, 4.942, 12.189], [-2.237, 9.56, 12.241], [-4.384, 11.38, 12.508], [-1.948, 7.694, 14.674], [1.67, 2.829, 14.788], [-2.676, 2.103, 14.794], [0.368, 6.04, 14.938], [3.29, 4.899, 15.372], [-5.322, 5.465, 15.451], [-0.374, 9.096, 16.932], [-2.629, 5.989, 17.061], [-5.647, 8.074, 17.14], [2.658, 6.988, 17.162], [-3.327, 11.296, 17.216], [0.382, 3.756, 17.232], [0.031, 6.416, 17.66], [-3.005, 8.628, 17.713], [-2.254, 3.327, 17.791], [0.755, 1.127, 17.886], [2.994, 4.333, 17.92], [-5.19, 5.399, 18.057], [1.082, 8.074, 19.196], [-1.148, 4.911, 19.284], [-4.062, 7.036, 19.306], [-1.87, 10.148, 19.309], [1.864, 2.728, 19.37], [4.112, 5.925, 19.39], [-1.471, 7.54, 20.095], [1.467, 5.429, 20.13], [-0.774, 2.22, 20.147], [-4.468, 9.645, 20.155], [-3.733, 4.331, 20.161], [-6.678, 6.462, 20.181], [-2.603, 5.944, 22.245], [0.368, 3.814, 22.239], [-5.582, 8.062, 22.258], [-0.377, 9.115, 22.252], [2.596, 7.0, 22.245], [-3.35, 11.244, 22.256], [-5.201, 5.4, 22.311], [-2.236, 3.284, 22.29], [0.739, 1.161, 22.291], [-2.962, 8.586, 22.28], [-0.007, 6.481, 22.279], [2.971, 4.349, 22.283], [-4.089, 7.004, 24.394], [-1.118, 4.88, 24.387], [1.857, 2.754, 24.389], [-1.864, 10.181, 24.394], [1.112, 8.062, 24.393], [4.089, 5.937, 24.388], [-3.725, 4.34, 25.186], [-0.752, 2.219, 25.187], [-6.705, 6.467, 25.184], [-1.489, 7.528, 25.193], [1.481, 5.407, 25.19], [-4.474, 9.656, 25.188], [-2.61, 5.933, 26.689], [0.363, 3.812, 26.689], [-5.589, 8.059, 26.687], [-0.374, 9.121, 26.691], [2.598, 7.0, 26.686], [-3.356, 11.247, 26.683], [-2.243, 3.278, 27.484], [0.736, 1.148, 27.473], [-5.218, 5.396, 27.471], [-0.005, 6.47, 27.492], [2.974, 4.344, 27.477], [-2.978, 8.593, 27.478], [-1.139, 4.885, 29.588], [1.868, 2.739, 29.565], [-4.088, 6.989, 29.569], [1.109, 8.066, 29.608], [4.098, 5.929, 29.59], [-1.861, 10.181, 29.601], [-3.733, 4.34, 29.641], [-0.748, 2.212, 29.62], [-6.704, 6.452, 29.615], [-1.49, 7.541, 29.647], [1.495, 5.412, 29.626], [-4.458, 9.664, 29.618]]}, "structure_relaxed_in_r2scan": {"lattice_angstrom": [[4.468, 6.376, 0.0], [-8.936, 6.376, 0.0], [-1.96, 4.245, 51.368]], "species": ["Zr", "Zr", "Zr", "Zr", "Zr", "Zr", "Si", "Si", "Si", "Si", "Si", "Si", "Si", "Si", "Si", "Si", "Si", "Zr", "Zr", "Zr", "Zr", "Zr", "Zr", "Te", "Te", "Cd", "Cd", "Te", "Te", "Zn", "Zn", "Te", "Te", "Zn", "Cd", "Te", "Te", "Cd", "Cd", "Te", "Zn", "Te", "Zn", "Te", "Zn", "Te", "Te", "Cd", "Te", "Cd", "Te", "Cd", "Zn", "Te", "Zn", "Te", "Zn", "Te", "Te", "Cd", "Te", "Cd", "Te", "Cd", "Zn", "Te", "Zn", "Te", "Zn", "Te", "Te", "Cd", "Te", "Cd", "Te", "Cd", "Zn", "Te", "Zn", "Te", "Zn", "Te", "Te", "Cd", "Te", "Cd", "Te", "Cd", "Zn", "Zn", "Te", "Te", "Te", "Zn", "Cd", "Cd", "Te", "Te", "Cd", "Te", "Te", "Te", "Te", "Zr", "Zn", "Te", "Zr", "Zr", "Zr", "Zr", "Zr", "Zr", "Si", "Si", "Si", "Si", "Si", "Si", "Si", "Si", "Si", "Si", "Si", "Si", "Zr", "Zr", "Zr", "Zr", "Zr", "Zr", "Si", "Si", "Si", "Si", "Si", "Si", "Si", "Si", "Si", "Si", "Si", "Si", "Zr", "Zr", "Zr", "Zr", "Zr", "Zr", "Si", "Si", "Si", "Si", "Si", "Si", "Si", "Si", "Si", "Si", "Si", "Si", "Zr", "Zr", "Zr", "Zr", "Zr", "Zr", "Si", "Si", "Si", "Si", "Si", "Si", "Si", "Si", "Si", "Si", "Si", "Si"], "cartesian_positions_angstrom": [[-6.615, 5.95, -19.703], [-3.624, 3.807, -19.689], [-1.41, 7.017, -19.681], [-4.367, 9.146, -19.646], [-0.673, 1.699, -19.642], [1.61, 4.881, -19.663], [-1.782, 9.642, -18.934], [-3.975, 6.511, -18.937], [-6.975, 8.572, -18.835], [-4.698, 11.826, -18.775], [-1.013, 4.423, -18.763], [1.134, 7.473, -18.646], [-5.119, 4.912, -17.627], [-5.862, 10.211, -17.357], [-2.153, 2.776, -17.336], [-8.045, 7.057, -17.151], [-2.802, 8.067, -17.346], [0.451, 3.318, -16.781], [-5.424, 7.502, -16.743], [-2.531, 5.408, -16.692], [2.752, 6.488, -16.638], [-3.132, 10.816, -16.627], [-0.26, 8.732, -16.68], [0.066, 5.98, -15.201], [-4.885, 5.097, -14.729], [-0.934, 2.3, -14.464], [-6.922, 9.295, -14.342], [-4.836, 11.371, -14.288], [-2.345, 7.97, -12.62], [-0.125, 6.614, -12.385], [-4.369, 6.341, -12.196], [2.214, 7.903, -12.137], [-6.685, 7.709, -12.061], [-4.513, 12.735, -12.022], [-2.248, 9.398, -10.213], [0.001, 5.011, -10.174], [-4.515, 4.848, -10.022], [2.185, 3.238, -9.991], [-2.197, 3.292, -9.938], [-4.444, 11.195, -9.916], [-4.481, 6.371, -7.822], [-2.244, 7.835, -7.848], [-8.928, 6.381, -7.78], [-6.716, 7.845, -7.794], [-0.011, 6.379, -7.843], [2.242, 7.836, -7.806], [-4.468, 4.912, -5.585], [-2.234, 9.564, -5.585], [-4.468, 11.288, -5.585], [2.234, 3.188, -5.585], [0.0, 4.912, -5.585], [-2.234, 3.188, -5.585], [-4.468, 6.376, -3.351], [-2.234, 7.841, -3.351], [-8.936, 6.376, -3.351], [-6.702, 7.841, -3.351], [0.0, 6.376, -3.351], [2.234, 7.841, -3.351], [-4.468, 4.912, -1.117], [-2.234, 9.564, -1.117], [-4.468, 11.288, -1.117], [2.234, 3.188, -1.117], [0.0, 4.912, -1.117], [-2.234, 3.188, -1.117], [-4.468, 6.376, 1.117], [-2.234, 7.841, 1.117], [-8.936, 6.376, 1.117], [-6.702, 7.841, 1.117], [0.0, 6.376, 1.117], [2.234, 7.841, 1.117], [-4.468, 4.912, 3.351], [-2.234, 9.564, 3.351], [-4.468, 11.288, 3.351], [2.234, 3.188, 3.351], [0.0, 4.912, 3.351], [-2.234, 3.188, 3.351], [-4.468, 6.376, 5.585], [-2.234, 7.841, 5.585], [-8.936, 6.376, 5.585], [-6.702, 7.841, 5.585], [0.0, 6.376, 5.585], [2.234, 7.841, 5.585], [-4.455, 4.863, 7.751], [-2.255, 9.565, 7.816], [-4.467, 11.302, 7.843], [2.246, 3.184, 7.82], [0.011, 4.92, 7.812], [-2.198, 3.163, 7.837], [-0.022, 6.478, 9.974], [-4.473, 6.291, 9.966], [-6.681, 7.808, 10.038], [-2.283, 7.84, 10.046], [2.29, 7.8, 10.074], [-4.417, 12.658, 10.161], [2.369, 3.407, 11.98], [-2.279, 3.314, 12.129], [0.018, 4.988, 12.174], [-4.48, 4.969, 12.204], [-2.217, 9.611, 12.224], [-4.378, 11.4, 12.497], [-1.972, 7.676, 14.681], [1.71, 2.763, 14.811], [-2.684, 2.045, 14.797], [0.312, 6.011, 14.948], [3.216, 4.84, 15.438], [-5.367, 5.474, 15.484], [-0.379, 9.082, 16.979], [-2.629, 5.96, 17.109], [-5.608, 8.11, 17.18], [2.632, 6.965, 17.189], [-3.329, 11.262, 17.263], [0.392, 3.784, 17.255], [0.018, 6.4, 17.705], [-3.0, 8.624, 17.746], [-2.23, 3.321, 17.735], [0.739, 1.124, 17.917], [2.989, 4.347, 17.913], [-5.195, 5.412, 18.096], [1.086, 8.078, 19.222], [-1.14, 4.917, 19.308], [-4.066, 7.027, 19.369], [-1.865, 10.146, 19.356], [1.846, 2.751, 19.403], [4.097, 5.925, 19.409], [-1.477, 7.533, 20.127], [1.469, 5.438, 20.167], [-0.764, 2.225, 20.152], [-4.47, 9.652, 20.154], [-3.739, 4.342, 20.185], [-6.695, 6.468, 20.183], [-2.611, 5.942, 22.26], [0.364, 3.82, 22.261], [-5.585, 8.068, 22.267], [-0.377, 9.122, 22.266], [2.594, 7.01, 22.262], [-3.357, 11.253, 22.268], [-5.204, 5.398, 22.306], [-2.244, 3.287, 22.292], [0.721, 1.173, 22.297], [-2.968, 8.587, 22.286], [-0.019, 6.48, 22.289], [2.967, 4.354, 22.291], [-4.092, 7.009, 24.396], [-1.123, 4.88, 24.396], [1.856, 2.758, 24.392], [-1.868, 10.185, 24.4], [1.104, 8.068, 24.401], [4.089, 5.941, 24.398], [-3.728, 4.348, 25.182], [-0.752, 2.224, 25.18], [-6.703, 6.471, 25.179], [-1.495, 7.535, 25.194], [1.482, 5.409, 25.184], [-4.473, 9.663, 25.187], [-2.612, 5.94, 26.69], [0.363, 3.818, 26.685], [-5.588, 8.065, 26.681], [-0.377, 9.131, 26.697], [2.599, 7.006, 26.683], [-3.354, 11.255, 26.686], [-2.244, 3.282, 27.466], [0.739, 1.158, 27.46], [-5.216, 5.408, 27.458], [-0.004, 6.474, 27.472], [2.972, 4.353, 27.463], [-2.981, 8.597, 27.468], [-1.141, 4.888, 29.571], [1.866, 2.745, 29.547], [-4.088, 6.991, 29.566], [1.106, 8.069, 29.587], [4.098, 5.946, 29.572], [-1.856, 10.196, 29.587], [-3.737, 4.352, 29.621], [-0.753, 2.221, 29.597], [-6.701, 6.468, 29.596], [-1.494, 7.545, 29.62], [1.488, 5.425, 29.599], [-4.464, 9.654, 29.599]]}}, {"contact_face": "(010)", "contact_strains_percent": [-0.7, -5.7], "area_angstrom2": 114.0, "formula": "Cd24Si72Te53Zn24Zr45", "electron_barrier_eV": 0.85, "hole_barrier_eV": 0.63, "interface_energy_J_per_m2": 0.59, "rough_electron_barriers_at_the_semiconductors_upper_and_lower_faces_from_the_field_in_its_middle_eV": [1.22, 0.47], "k_mesh": [4, 4, 1], "largest_force_eV_per_angstrom": 0.101, "relaxation_settled": true, "thickest_mixed_layer_angstrom": 0.0, "contact_atoms": 117, "contact_atoms_over_3.6_angstrom_from_the_semiconductors": 94, "structure_from_the_learned_potential": {"lattice_angstrom": [[8.936, 6.376, 0.0], [-8.936, 6.376, 0.0], [-1.568, -4.375, 45.995]], "species": ["Zr", "Zr", "Zr", "Zr", "Zr", "Zr", "Zr", "Zr", "Zr", "Si", "Si", "Si", "Si", "Si", "Si", "Si", "Si", "Si", "Si", "Si", "Si", "Si", "Si", "Si", "Si", "Zr", "Zr", "Zr", "Zr", "Zr", "Zr", "Zr", "Zr", "Zr", "Si", "Si", "Te", "Te", "Te", "Zn", "Zn", "Te", "Te", "Te", "Te", "Cd", "Te", "Cd", "Cd", "Cd", "Zn", "Te", "Zn", "Te", "Zn", "Te", "Zn", "Te", "Te", "Cd", "Te", "Cd", "Te", "Cd", "Te", "Cd", "Zn", "Te", "Zn", "Te", "Zn", "Te", "Zn", "Te", "Te", "Cd", "Te", "Cd", "Te", "Cd", "Te", "Cd", "Zn", "Te", "Zn", "Te", "Zn", "Te", "Zn", "Te", "Te", "Cd", "Te", "Cd", "Te", "Cd", "Te", "Cd", "Zn", "Te", "Zn", "Te", "Zn", "Te", "Zn", "Te", "Te", "Cd", "Te", "Cd", "Te", "Cd", "Te", "Cd", "Zn", "Zn", "Zn", "Te", "Te", "Te", "Zn", "Te", "Cd", "Te", "Cd", "Cd", "Te", "Te", "Zn", "Cd", "Zn", "Te", "Te", "Te", "Te", "Te", "Te", "Zr", "Zr", "Zr", "Zr", "Zr", "Zr", "Zr", "Zr", "Zr", "Si", "Si", "Si", "Si", "Si", "Si", "Si", "Si", "Si", "Si", "Si", "Si", "Si", "Si", "Si", "Si", "Si", "Si", "Zr", "Zr", "Zr", "Zr", "Zr", "Zr", "Zr", "Zr", "Zr", "Si", "Si", "Si", "Si", "Si", "Si", "Si", "Si", "Si", "Si", "Si", "Si", "Si", "Si", "Si", "Si", "Si", "Si", "Zr", "Zr", "Zr", "Zr", "Zr", "Zr", "Zr", "Zr", "Zr", "Si", "Si", "Si", "Si", "Si", "Si", "Si", "Si", "Si", "Si", "Si", "Si", "Si", "Si", "Si", "Si", "Si", "Si"], "cartesian_positions_angstrom": [[-0.456, 3.053, -17.693], [5.376, 7.323, -17.692], [-7.496, 6.514, -17.695], [3.475, 10.231, -17.691], [-4.458, 8.779, -17.671], [0.446, 7.976, -17.664], [-1.458, 10.809, -17.656], [-2.567, 5.947, -17.652], [2.455, 5.185, -17.641], [-2.976, 3.444, -16.968], [7.895, 6.937, -16.977], [-0.071, 5.518, -16.741], [4.977, 4.865, -16.737], [-2.007, 8.378, -16.657], [2.033, 2.531, -16.584], [2.889, 7.829, -16.576], [-5.202, 6.546, -16.446], [1.17, 10.229, -16.463], [-1.998, 2.001, -15.469], [-4.056, 4.859, -15.468], [0.034, 11.904, -15.466], [0.92, 4.046, -15.2], [3.993, 6.312, -15.168], [-3.014, 9.822, -15.122], [-1.015, 6.931, -15.111], [3.404, 3.768, -14.568], [1.499, 6.556, -14.543], [6.534, 5.976, -14.49], [4.491, 8.831, -14.47], [-1.614, 4.4, -14.463], [0.438, 1.544, -14.442], [-3.558, 7.302, -14.363], [-0.474, 9.464, -14.364], [-6.484, 5.207, -14.302], [-3.978, 4.906, -13.088], [-0.072, 11.866, -13.074], [2.063, 8.86, -12.778], [-6.072, 7.988, -12.669], [-2.028, 1.993, -12.514], [2.804, 5.599, -12.295], [0.005, 6.078, -12.166], [-1.835, 8.056, -12.067], [4.4, 5.07, -10.142], [-4.39, 4.958, -10.117], [-0.0, 11.526, -10.099], [2.392, 3.06, -10.02], [0.068, 4.725, -9.887], [-2.296, 3.152, -9.867], [-2.201, 9.818, -9.932], [2.205, 9.808, -9.956], [-4.401, 6.337, -7.835], [2.187, 7.894, -7.89], [-8.919, 6.391, -7.786], [-2.223, 7.88, -7.844], [-0.005, 6.386, -7.793], [6.663, 7.765, -7.75], [4.375, 6.384, -7.8], [-6.644, 7.79, -7.8], [-4.468, 4.912, -5.585], [2.234, 9.564, -5.585], [0.0, 11.288, -5.585], [-2.234, 9.564, -5.585], [0.0, 4.912, -5.585], [-2.234, 3.188, -5.585], [4.468, 4.912, -5.585], [2.234, 3.188, -5.585], [-4.468, 6.376, -3.351], [2.234, 7.841, -3.351], [-8.936, 6.376, -3.351], [-2.234, 7.841, -3.351], [0.0, 6.376, -3.351], [6.702, 7.841, -3.351], [4.468, 6.376, -3.351], [-6.702, 7.841, -3.351], [-4.468, 4.912, -1.117], [2.234, 9.564, -1.117], [0.0, 11.288, -1.117], [-2.234, 9.564, -1.117], [0.0, 4.912, -1.117], [-2.234, 3.188, -1.117], [4.468, 4.912, -1.117], [2.234, 3.188, -1.117], [-4.468, 6.376, 1.117], [2.234, 7.841, 1.117], [-8.936, 6.376, 1.117], [-2.234, 7.841, 1.117], [0.0, 6.376, 1.117], [6.702, 7.841, 1.117], [4.468, 6.376, 1.117], [-6.702, 7.841, 1.117], [-4.468, 4.912, 3.351], [2.234, 9.564, 3.351], [0.0, 11.288, 3.351], [-2.234, 9.564, 3.351], [0.0, 4.912, 3.351], [-2.234, 3.188, 3.351], [4.468, 4.912, 3.351], [2.234, 3.188, 3.351], [-4.468, 6.376, 5.585], [2.234, 7.841, 5.585], [-8.936, 6.376, 5.585], [-2.234, 7.841, 5.585], [0.0, 6.376, 5.585], [6.702, 7.841, 5.585], [4.468, 6.376, 5.585], [-6.702, 7.841, 5.585], [-4.421, 4.883, 7.767], [2.257, 9.536, 7.849], [-0.01, 11.224, 7.722], [-2.242, 9.47, 7.931], [-0.03, 4.946, 7.823], [-2.19, 3.122, 7.873], [4.47, 4.92, 7.832], [2.208, 3.238, 7.794], [-0.088, 6.566, 9.96], [4.405, 6.546, 9.943], [-4.272, 6.475, 9.915], [-6.641, 7.797, 9.958], [6.825, 7.636, 10.073], [2.153, 7.973, 10.2], [0.154, 12.443, 10.106], [-2.222, 8.043, 10.325], [1.321, 10.591, 11.513], [-4.736, 4.805, 11.864], [2.296, 3.352, 11.9], [-2.464, 3.261, 11.946], [-0.104, 4.802, 12.063], [4.194, 5.399, 12.467], [0.669, 5.107, 14.568], [5.402, 4.023, 14.601], [3.119, 6.616, 14.694], [1.533, 9.48, 14.688], [2.333, 2.088, 14.734], [8.262, 6.011, 14.77], [-1.57, 7.523, 14.778], [-2.591, 2.57, 14.836], [-4.593, 5.463, 15.036], [-7.108, 5.76, 16.336], [-0.12, 2.21, 16.37], [-2.058, 5.076, 16.375], [-1.034, 9.964, 16.381], [-4.07, 7.949, 16.382], [3.875, 9.292, 16.389], [5.813, 6.48, 16.396], [0.903, 7.183, 16.433], [2.828, 4.433, 16.436], [-5.576, 6.849, 18.44], [-1.599, 1.151, 18.452], [1.371, 3.296, 18.459], [0.396, 11.069, 18.461], [-2.58, 8.966, 18.466], [-3.574, 4.009, 18.465], [4.365, 5.421, 18.479], [-0.605, 6.12, 18.488], [2.389, 8.257, 18.49], [6.854, 5.053, 18.492], [0.882, 0.81, 18.492], [-6.062, 4.363, 18.497], [-1.096, 3.638, 18.504], [-3.086, 6.493, 18.505], [3.858, 2.958, 18.514], [4.866, 7.898, 18.523], [-0.096, 8.6, 18.544], [1.876, 5.782, 18.572], [3.379, 6.844, 20.712], [0.382, 4.701, 20.701], [-2.583, 2.584, 20.686], [1.392, 9.68, 20.698], [-1.602, 7.543, 20.703], [-4.576, 5.428, 20.67], [8.339, 6.123, 20.681], [5.362, 4.002, 20.692], [2.373, 1.873, 20.682], [0.887, 7.193, 21.521], [-2.1, 5.062, 21.53], [3.875, 9.329, 21.528], [-1.095, 10.025, 21.53], [-4.083, 7.902, 21.528], [-7.053, 5.781, 21.535], [5.862, 6.482, 21.527], [2.874, 4.357, 21.517], [-0.107, 2.222, 21.53], [1.884, 5.773, 23.092], [-1.102, 3.639, 23.099], [4.865, 7.901, 23.096], [-0.107, 8.603, 23.099], [-3.089, 6.481, 23.098], [-6.057, 4.364, 23.104], [6.846, 5.063, 23.102], [3.863, 2.944, 23.097], [0.886, 0.814, 23.108], [-0.604, 6.118, 23.945], [-3.579, 4.003, 23.959], [2.381, 8.26, 23.945], [-2.592, 8.958, 23.966], [-5.565, 6.842, 23.964], [0.394, 11.086, 23.956], [4.367, 5.423, 23.966], [1.382, 3.293, 23.957], [-1.595, 1.163, 23.966], [0.891, 7.186, 26.096], [-2.078, 5.044, 26.128], [3.858, 9.332, 26.126], [-1.086, 10.003, 26.118], [-4.074, 7.891, 26.143], [-7.053, 5.778, 26.141], [5.852, 6.487, 26.144], [2.866, 4.372, 26.119], [-0.103, 2.221, 26.143], [0.394, 4.704, 26.16], [-2.595, 2.578, 26.165], [3.373, 6.861, 26.155], [-1.593, 7.517, 26.151], [-4.56, 5.427, 26.163], [1.387, 9.672, 26.158], [5.358, 4.002, 26.16], [2.367, 1.88, 26.168], [8.348, 6.122, 26.167]]}, "structure_relaxed_in_r2scan": {"lattice_angstrom": [[8.936, 6.376, 0.0], [-8.936, 6.376, 0.0], [-1.577, -4.371, 45.986]], "species": ["Zr", "Zr", "Zr", "Zr", "Zr", "Zr", "Zr", "Zr", "Zr", "Si", "Si", "Si", "Si", "Si", "Si", "Si", "Si", "Si", "Si", "Si", "Si", "Si", "Si", "Si", "Si", "Zr", "Zr", "Zr", "Zr", "Zr", "Zr", "Zr", "Zr", "Zr", "Si", "Si", "Te", "Te", "Te", "Zn", "Zn", "Te", "Te", "Te", "Te", "Cd", "Te", "Cd", "Cd", "Cd", "Zn", "Te", "Zn", "Te", "Zn", "Te", "Zn", "Te", "Te", "Cd", "Te", "Cd", "Te", "Cd", "Te", "Cd", "Zn", "Te", "Zn", "Te", "Zn", "Te", "Zn", "Te", "Te", "Cd", "Te", "Cd", "Te", "Cd", "Te", "Cd", "Zn", "Te", "Zn", "Te", "Zn", "Te", "Zn", "Te", "Te", "Cd", "Te", "Cd", "Te", "Cd", "Te", "Cd", "Zn", "Te", "Zn", "Te", "Zn", "Te", "Zn", "Te", "Te", "Cd", "Te", "Cd", "Te", "Cd", "Te", "Cd", "Zn", "Zn", "Zn", "Te", "Te", "Te", "Zn", "Te", "Cd", "Te", "Cd", "Cd", "Te", "Te", "Zn", "Cd", "Zn", "Te", "Te", "Te", "Te", "Te", "Te", "Zr", "Zr", "Zr", "Zr", "Zr", "Zr", "Zr", "Zr", "Zr", "Si", "Si", "Si", "Si", "Si", "Si", "Si", "Si", "Si", "Si", "Si", "Si", "Si", "Si", "Si", "Si", "Si", "Si", "Zr", "Zr", "Zr", "Zr", "Zr", "Zr", "Zr", "Zr", "Zr", "Si", "Si", "Si", "Si", "Si", "Si", "Si", "Si", "Si", "Si", "Si", "Si", "Si", "Si", "Si", "Si", "Si", "Si", "Zr", "Zr", "Zr", "Zr", "Zr", "Zr", "Zr", "Zr", "Zr", "Si", "Si", "Si", "Si", "Si", "Si", "Si", "Si", "Si", "Si", "Si", "Si", "Si", "Si", "Si", "Si", "Si", "Si"], "cartesian_positions_angstrom": [[-0.454, 3.047, -17.676], [5.386, 7.332, -17.671], [-7.485, 6.51, -17.694], [3.486, 10.235, -17.69], [-4.458, 8.771, -17.662], [0.459, 7.978, -17.66], [-1.442, 10.801, -17.637], [-2.566, 5.945, -17.636], [2.461, 5.191, -17.619], [-2.974, 3.447, -16.937], [7.906, 6.925, -16.95], [-0.067, 5.524, -16.739], [4.995, 4.853, -16.773], [-1.996, 8.369, -16.649], [2.052, 2.514, -16.568], [2.881, 7.851, -16.555], [-5.217, 6.561, -16.418], [1.218, 10.18, -16.397], [-1.996, 1.998, -15.46], [-4.057, 4.862, -15.468], [0.057, 11.894, -15.475], [0.92, 4.044, -15.231], [4.024, 6.304, -15.231], [-3.024, 9.823, -15.138], [-0.991, 6.934, -15.096], [3.396, 3.753, -14.565], [1.524, 6.537, -14.532], [6.569, 5.969, -14.501], [4.506, 8.837, -14.458], [-1.617, 4.415, -14.499], [0.416, 1.521, -14.465], [-3.541, 7.274, -14.391], [-0.469, 9.49, -14.381], [-6.468, 5.217, -14.292], [-3.936, 4.894, -13.084], [-0.066, 11.858, -13.066], [2.068, 8.831, -12.791], [-6.064, 7.976, -12.692], [-2.047, 2.006, -12.526], [2.692, 5.517, -12.235], [-0.07, 6.016, -12.23], [-1.846, 8.072, -12.093], [4.407, 5.082, -10.177], [-4.421, 4.988, -10.121], [-0.017, 11.554, -10.12], [2.4, 3.072, -10.02], [0.058, 4.731, -9.898], [-2.324, 3.179, -9.874], [-2.2, 9.814, -9.941], [2.183, 9.814, -9.97], [-4.399, 6.34, -7.819], [2.191, 7.901, -7.895], [-8.924, 6.394, -7.78], [-2.222, 7.884, -7.853], [-0.002, 6.387, -7.798], [6.657, 7.772, -7.764], [4.368, 6.376, -7.806], [-6.646, 7.794, -7.803], [-4.468, 4.912, -5.585], [2.234, 9.564, -5.585], [0.0, 11.288, -5.585], [-2.234, 9.564, -5.585], [0.0, 4.912, -5.585], [-2.234, 3.188, -5.585], [4.468, 4.912, -5.585], [2.234, 3.188, -5.585], [-4.468, 6.376, -3.351], [2.234, 7.841, -3.351], [-8.936, 6.376, -3.351], [-2.234, 7.841, -3.351], [0.0, 6.376, -3.351], [6.702, 7.841, -3.351], [4.468, 6.376, -3.351], [-6.702, 7.841, -3.351], [-4.468, 4.912, -1.117], [2.234, 9.564, -1.117], [0.0, 11.288, -1.117], [-2.234, 9.564, -1.117], [0.0, 4.912, -1.117], [-2.234, 3.188, -1.117], [4.468, 4.912, -1.117], [2.234, 3.188, -1.117], [-4.468, 6.376, 1.117], [2.234, 7.841, 1.117], [-8.936, 6.376, 1.117], [-2.234, 7.841, 1.117], [0.0, 6.376, 1.117], [6.702, 7.841, 1.117], [4.468, 6.376, 1.117], [-6.702, 7.841, 1.117], [-4.468, 4.912, 3.351], [2.234, 9.564, 3.351], [0.0, 11.288, 3.351], [-2.234, 9.564, 3.351], [0.0, 4.912, 3.351], [-2.234, 3.188, 3.351], [4.468, 4.912, 3.351], [2.234, 3.188, 3.351], [-4.468, 6.376, 5.585], [2.234, 7.841, 5.585], [-8.936, 6.376, 5.585], [-2.234, 7.841, 5.585], [0.0, 6.376, 5.585], [6.702, 7.841, 5.585], [4.468, 6.376, 5.585], [-6.702, 7.841, 5.585], [-4.423, 4.883, 7.762], [2.245, 9.544, 7.855], [-0.003, 11.242, 7.725], [-2.22, 9.476, 7.929], [-0.034, 4.938, 7.822], [-2.202, 3.119, 7.876], [4.474, 4.91, 7.822], [2.205, 3.236, 7.795], [-0.089, 6.578, 9.94], [4.391, 6.581, 9.883], [-4.262, 6.496, 9.905], [-6.639, 7.8, 9.951], [6.823, 7.621, 10.066], [2.154, 7.967, 10.203], [0.149, 12.406, 10.152], [-2.216, 8.056, 10.328], [1.269, 10.572, 11.578], [-4.749, 4.773, 11.817], [2.282, 3.392, 11.85], [-2.452, 3.279, 11.905], [-0.101, 4.823, 12.097], [4.206, 5.406, 12.486], [0.568, 4.998, 14.642], [5.46, 3.963, 14.502], [3.071, 6.616, 14.647], [1.542, 9.456, 14.717], [2.344, 2.08, 14.756], [8.274, 5.986, 14.76], [-1.589, 7.539, 14.792], [-2.587, 2.574, 14.828], [-4.59, 5.472, 15.004], [-7.084, 5.756, 16.344], [-0.132, 2.241, 16.36], [-2.076, 5.074, 16.387], [-1.035, 9.964, 16.39], [-4.079, 7.943, 16.396], [3.903, 9.302, 16.386], [5.844, 6.481, 16.39], [0.901, 7.154, 16.429], [2.819, 4.436, 16.429], [-5.577, 6.849, 18.455], [-1.596, 1.158, 18.459], [1.375, 3.301, 18.472], [0.399, 11.073, 18.466], [-2.582, 8.969, 18.476], [-3.57, 4.008, 18.476], [4.366, 5.422, 18.475], [-0.606, 6.122, 18.492], [2.388, 8.25, 18.48], [6.848, 5.053, 18.502], [0.882, 0.818, 18.492], [-6.06, 4.356, 18.502], [-1.095, 3.646, 18.518], [-3.086, 6.49, 18.516], [3.861, 2.959, 18.527], [4.868, 7.899, 18.531], [-0.093, 8.598, 18.548], [1.877, 5.777, 18.573], [3.378, 6.843, 20.702], [0.384, 4.705, 20.7], [-2.585, 2.586, 20.685], [1.393, 9.671, 20.694], [-1.598, 7.544, 20.697], [-4.576, 5.424, 20.675], [8.34, 6.129, 20.675], [5.358, 4.004, 20.686], [2.373, 1.874, 20.684], [0.889, 7.19, 21.54], [-2.097, 5.062, 21.546], [3.874, 9.326, 21.547], [-1.093, 10.025, 21.537], [-4.082, 7.9, 21.537], [-7.053, 5.775, 21.545], [5.862, 6.483, 21.538], [2.873, 4.357, 21.536], [-0.108, 2.225, 21.54], [1.884, 5.773, 23.095], [-1.101, 3.641, 23.097], [4.866, 7.9, 23.093], [-0.106, 8.608, 23.096], [-3.091, 6.482, 23.092], [-6.057, 4.366, 23.1], [6.851, 5.065, 23.09], [3.864, 2.941, 23.092], [0.888, 0.814, 23.094], [-0.605, 6.121, 23.946], [-3.579, 4.003, 23.968], [2.382, 8.261, 23.949], [-2.592, 8.961, 23.964], [-5.564, 6.843, 23.974], [0.394, 11.089, 23.966], [4.37, 5.418, 23.966], [1.384, 3.293, 23.966], [-1.595, 1.164, 23.971], [0.889, 7.191, 26.099], [-2.077, 5.052, 26.132], [3.855, 9.329, 26.131], [-1.085, 10.014, 26.118], [-4.075, 7.89, 26.143], [-7.058, 5.784, 26.145], [5.852, 6.493, 26.142], [2.864, 4.371, 26.117], [-0.103, 2.224, 26.145], [0.394, 4.709, 26.166], [-2.596, 2.583, 26.175], [3.367, 6.86, 26.156], [-1.59, 7.518, 26.158], [-4.561, 5.422, 26.174], [1.384, 9.672, 26.162], [5.359, 4.003, 26.161], [2.369, 1.88, 26.177], [8.342, 6.126, 26.179]]}}], "notes_on_the_results": {"notes": ["in cells 1, 2, 3 and 4 the two interfaces together are rich in the semiconductor's anions, as the search could choose among a face's endings and add atoms; a real contact with fewer to draw on could have another barrier", "at electron barriers under 0.16 eV the Fermi level is inside r²SCAN's own conduction band, whose electrons may hold the barrier up", "the search could add or remove atoms at the chemical potentials given, as if from a reservoir, and the interface energy includes what that gained; had the two crystals been their only source, with pure elements left over or the alloy's proportions shifted, the same cells would give 1.39 J/m², or less if those elements reacted in turn"]}, "run_times": ["structure search with the learned potential PET-MAD, 4 runs (134 to 218 atoms): 894 to 1,129 s each on 16 vCPUs (AMD EPYC, Intel Xeon).", "r²SCAN relaxation in our DFT code, 3 runs (134 to 180 atoms): 229 to 746 s each on 16 vCPUs (AMD EPYC, Intel Xeon).", "r²SCAN single point in our DFT code (180 atoms): 509 s on 60 vCPUs (Intel Xeon).", "r²SCAN single point in our DFT code (134 atoms): 145 s on 16 vCPUs (AMD EPYC).", "r²SCAN single point in our DFT code, 2 runs (178 to 218 atoms): 168 to 441 s each on 60 vCPUs (AMD EPYC, Intel Xeon).", "r²SCAN relaxation in our DFT code (218 atoms): 477 s on 60 vCPUs (Intel Xeon)."]}